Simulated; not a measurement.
{"formula": "WNi3Rh", "space_group": "P2_1/m", "property": "Bader charges", "method": {"name": "r²SCAN, with Bader's analysis of the density", "program": "our DFT code", "known_error": "In our tests on over 100 crystals, our DFT code's and VASP's mean charges of an element differed by 0.01 e in the median, and by about 0.3 e at most, in perchlorates, where our DFT code's match a calculation with all the electrons."}, "notes": ["Sites are numbered by element in the order of the structure's list, and are given only where an element's atoms differ by 0.05 e or more.", "A Bader charge is not an oxidation state: in a salt it's usually smaller, and in an alloy it also counts how the atoms share the space.", "Our own script averages the atoms' charges, and gives any maximum of the density on a bond between two like atoms of a non-metal or metalloid to those atoms.", "Electrons between the atoms, as in an electride, count as an atom's unless the density has a maximum there.", "The values leave out spin–orbit coupling."], "structure": {"cell": {"a": 4.516, "b": 4.17, "c": 6.77, "beta": 108.61}, "sites": [["W", "2e", 0.0601, 0.25, 0.3042], ["Ni", "2e", 0.2619, 0.25, 0.6915], ["Ni", "2e", 0.6673, 0.25, 0.5095], ["Ni", "2e", 0.8736, 0.25, 0.8975], ["Rh", "2e", 0.4634, 0.25, 0.1083]], "relaxed_in": "r²SCAN", "starting_structure": "a calculated one from the Alexandria database"}, "values": {"mean_charges_e": {"W": 0.91, "Ni": -0.18, "Rh": -0.38}, "charges_of_unlike_sites_e": {"Ni1": -0.16, "Ni2": -0.22, "Ni3": -0.14}, "mean_basin_volumes_Å3": {"W": 13.3, "Ni": 10.9, "Rh": 14.5}}, "ground_state": {"method": "r²SCAN", "program": "our DFT code", "energy_above_hull_meV_per_atom": 50, "magnetic_order": "none"}, "run_times": {"this_property": ["Our DFT code, r²SCAN single point with Bader charges (10 atoms, 720 k-points): 33 s on 16 vCPUs (Intel Xeon)."]}}